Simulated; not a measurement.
{"formula": "Ag3Sn2Si3P6", "space_group": "I-43m", "property": "Seebeck coefficient against doping and temperature", "of": {"carriers": "holes"}, "method": {"name": "Boltzmann equation at a constant relaxation time, on r²SCAN's bands with spin–orbit coupling", "program": "The DFT code and BoltzTraP2 26.3.1", "known_error": "In our tests on 18 doped crystals with gaps under 1 eV in r²SCAN, it missed 76 measured coefficients by 24 μV/K in the median, and nine in ten by under 100."}, "notes": ["BoltzTraP2 interpolated the bands from 157 k-points that symmetry leaves distinct, and misses further points near the edges by about 2 meV.", "The undoped values hang on the gap, and the coefficient above all on the assumption that electrons and holes have the same relaxation time. At 300 K they hold only for a perfect crystal, since a real one's defects can outnumber so few carriers.", "Each mass is that of one parabolic band with as many holes and the same conductivity or Seebeck coefficient. Those are of the holes alone, and count the undoped crystal's own among them.", "While one sign of carrier conducts, the coefficient depends on how the relaxation time changes with energy, and not on its length. The second set of values has scattering in proportion to the density of states, which in doped crystals missed measurements by more, nearly always falling short, and sometimes had the wrong sign.", "The highest power factor is sought among the dopings of 10¹⁷ to 10²¹ per cm³ that give the coefficient the carriers' own sign, and leave the Fermi level within 0.5 eV of the gap.", "Doping only moves the Fermi level in the static crystal's bands, which is crude at 10²¹ per cm³. Phonon drag and polarons are left out, and whether the crystal can be so doped or so heated isn't calculated."], "caution": "Some of these results are doubtful; see the notes after them.", "values": {"net_doping_per_cm3": [1e+18, 1e+19, 1e+20, 1e+21], "seebeck_coefficient_microvolt_per_K": {"300 K": [630, 464, 264, 52], "600 K": [-19, 176, 286, 78], "900 K": [-5, 23, 195, 90]}, "seebeck_coefficient_with_scattering_by_density_of_states_microvolt_per_K": {"300 K": [480, 485, 288, 74], "600 K": [-175, -31, 297, 105], "900 K": [-36, -14, 175, 126]}, "conductivity_over_relaxation_time_1e18_per_ohm_m_s": {"300 K": [0.04, 0.39, 3.9, 38], "600 K": [0.72, 0.78, 3.8, 34], "900 K": [3.2, 3.2, 4.7, 31]}, "undoped_seebeck_coefficient_microvolt_per_K": {"300 K": -185, "600 K": -42, "900 K": -8}, "undoped_seebeck_coefficient_with_scattering_by_density_of_states_microvolt_per_K": {"300 K": -524, "600 K": -186, "900 K": -39}, "undoped_conductivity_over_relaxation_time_1e18_per_ohm_m_s": {"300 K": 0.012, "600 K": 0.73, "900 K": 3.2}, "undoped_carriers_of_each_sign_per_cm3": {"300 K": 9.9e+16, "600 K": 7.9e+18, "900 K": 4.3e+19}, "fermi_level_below_the_valence_band_top_eV": {"300 K": [-0.15, -0.09, -0.03, 0.09], "600 K": [-0.22, -0.19, -0.09, 0.09], "900 K": [-0.22, -0.21, -0.14, 0.09]}, "conductivity_mass_in_electron_masses": {"300 K": [0.72, 0.72, 0.72, 0.75], "600 K": [0.75, 0.75, 0.75, 0.82], "900 K": [0.8, 0.81, 0.81, 0.9]}, "seebeck_mass_in_electron_masses": {"300 K": [3.7, 3.7, 3.5, 1.7], "600 K": [2.4, 2.3, 2.3, 1.4], "900 K": [1.7, 1.7, 1.7, 1.1]}, "highest_power_factor_over_relaxation_time_1e10_W_per_m_K2_s": {"300 K": 32, "600 K": 43, "900 K": 42}, "doping_at_that_power_factor_per_cm3": {"300 K": 2e+20, "600 K": 3e+20, "900 K": 4e+20}, "seebeck_coefficient_at_that_power_factor_microvolt_per_K": {"300 K": 184, "600 K": 187, "900 K": 168}, "gap_of_these_bands_eV": 0.35}, "structure": {"cell": {"a": 10.407}, "sites": [["Ag", "12e", 0.1966, 0, 0], ["Sn", "8c", 0.2053, 0.2053, 0.2053], ["Si", "12d", 0.25, 0.5, 0], ["P", "24g", 0.1257, 0.1257, 0.6266]], "relaxed_in": "r²SCAN", "starting_structure": "a measured one from the Crystallography Open Database"}, "ground_state": {"method": "r²SCAN", "program": "dft", "energy_above_hull_meV_per_atom": 0, "magnetic_order": "none"}, "notes_on_the_results": {"notes": ["The undoped crystal's own electrons and holes change the coefficient by 10 μV/K or more up to 10¹⁸ per cm³ at 300 K, up to 10¹⁹ at 600 K and up to 10²⁰ at 900 K, and the second set's often at heavier doping and lower temperature too. Those values, of which some even have their sign reversed, hang on the gap, and on giving electrons and holes the same relaxation time. r²SCAN usually makes a gap too narrow. HSE06 gives these bands a gap of 0.49 eV.", "The bands have a gap of 0.35 eV, against a gap of 0.36 eV without spin–orbit coupling.", "Within 0.3 eV of their top, the valence bands have maxima at a point near k = (0.69, 0.21, 0.19) (one valley). Here k is in the reciprocal axes of the conventional cell. Valleys with a barrier of under 15 meV between them count as one.", "The remaining notes are on the crystal's structure and ground state.", "In r²SCAN, a gap as narrow as this crystal's is often half the real one, or less."]}, "run_times": {"this_property": ["r²SCAN+SOC single point with band energies, 4 runs (28 atoms, 32 k-points): from 41 s (bands at 8 k-points) to 2.5 min (bands at 78 k-points) on 16 vCPUs (AMD EPYC), summing to 6.6 min.", "BoltzTraP2, band interpolation and Boltzmann transport (28 atoms, 20 bands, 157 irreducible k-points): 5 s on 4 vCPUs (AMD EPYC).", "BoltzTraP2, band interpolation and search for valleys (28 atoms, 20 bands, 157 irreducible k-points): 3 s on 4 vCPUs (AMD EPYC).", "Together these used 1.8 vCPU-hours."]}}